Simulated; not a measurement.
{"formula": "Y2ScB6", "space_group": "Pbam", "property": "Bader charges", "method": {"name": "r²SCAN, with Bader's analysis of the density", "program": "our DFT code", "known_error": "In our tests on over 100 crystals, our DFT code's and VASP's mean charges of an element differed by 0.01 e in the median, and by about 0.3 e at most, in perchlorates, where our DFT code's match a calculation with all the electrons."}, "notes": ["Sites are numbered by element in the order of the structure's list, and are given only where an element's atoms differ by 0.05 e or more.", "A Bader charge is not an oxidation state: in a salt it's usually smaller, and in an alloy it also counts how the atoms share the space.", "Our own script averages the atoms' charges, and gives any maximum of the density on a bond between two like atoms of a non-metal or metalloid to those atoms.", "Electrons between the atoms, as in an electride, count as an atom's unless the density has a maximum there."], "values": {"mean_charges_e": {"Y": 1.66, "Sc": 1.51, "B": -0.81}, "charges_of_unlike_sites_e": {"Y1": 1.6, "Y2": 1.72, "B1": -0.85, "B2": -0.7, "B3": -0.81, "B4": -0.78, "B5": -0.8, "B6": -0.9}, "mean_basin_volumes_Å3": {"Y": 13.6, "Sc": 9.6, "B": 11.3}}, "structure": {"cell": {"a": 9.4, "b": 11.741, "c": 3.789}, "sites": [["Y", "4g", 0.0583, 0.1261, 0], ["Y", "4g", 0.183, 0.4117, 0], ["Sc", "4g", 0.1368, 0.6773, 0], ["B", "4h", 0.0241, 0.2888, 0.5], ["B", "4h", 0.0492, 0.5632, 0.5], ["B", "4h", 0.1045, 0.9694, 0.5], ["B", "4h", 0.1301, 0.8168, 0.5], ["B", "4h", 0.2066, 0.2377, 0.5], ["B", "4h", 0.2493, 0.0772, 0.5]], "relaxed_in": "r²SCAN", "starting_structure": "a calculated one from the Open Quantum Materials Database"}, "ground_state": {"method": "r²SCAN", "program": "our DFT code", "energy_above_hull_meV_per_atom": 93, "magnetic_order": "none"}, "run_times": {"this_property": ["Our DFT code, r²SCAN single point with Bader charges (36 atoms, 216 k-points): 29 s on 16 vCPUs (Intel Xeon)."]}}